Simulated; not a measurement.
{"property": "adsorption energy", "adsorbate": "Mo(C6H6)2", "adsorbate_name": "bis(benzene)molybdenum", "adsorbate_formula": "C12H12Mo", "surface": "bare Ru(0001)", "series": ["Adsorption of compounds of Mo on bare Ru(0001), changing the ligands", "Adsorption of Mo(C6H6)2 on the close-packed faces of bare metals, changing the metal", "Adsorption of Mo(C6H6)2 on the metals, nitrides and oxides that meet in selective deposition, changing the surface", "Adsorption of Mo(C6H6)2 on Ru(0001), changing how the surface is ended"], "definition": "The energy of the slab with one adsorbate, less those of the relaxed clean slab and the free adsorbate, so that a negative one means binding. It has no zero-point, thermal or spin–orbit term.", "method": "Plane-wave PAW DFT, with a dipole correction and Gaussian smearing of 0.2 eV, extrapolated to none. r²SCAN+rVV10 relaxed the slabs at a cutoff of 570 eV with a shifted 2×2 mesh, and their energies are single points with a shifted 3×3 mesh. rev-vdW-DF2 and vdW-DF2 each relaxed the lowest structure and its references again, with no search of its own (so a looser form may be lower in it) and with the slab scaled to its own lattice, at 510 eV (570 for vdW-DF2). The free adsorbate is in a box, at Γ with 0.01 eV of smearing, relaxed from a conformer that the learned potential OrbMol chose. The DFT code's cutoffs are the middle of a smooth edge, and its single points have its search for lower electronic states. The slab's runs have no spin, and that with the adsorbate was tested for a magnetic state.", "slab": "The slab was cut from the bulk crystal, with 4 atomic layers. The lowest 2 are held at the bulk's places. Its cell has 64 Ru, and one adsorbate on one side, which is 0.99 per nm².", "search": "The learned potential PET-MAD with D3 and another learned potential proposed poses from 240 starts and 48 further moves. DFT took a few steps in 17 trials, and went on to relax 5. The search was for the whole molecule, and didn't look for its reactions, whose products may lie much lower. A further search with PET-MAD, from 80 more starts, let the molecule's ligands slip on its metal, and DFT's trials include its best whole poses. Starts were put in contact, so a barrier may lie between the gas and a structure here.", "known_errors": "Against 16 measured energies of NH₃ and small organic molecules on Cu, Ag, Au and Pt, r²SCAN+rVV10 failed our check. It missed them by 0.22 eV on average (31% of their mean), always binding too strongly, and changes between like cases by 0.22 eV (42%). The other methods' errors in the energies were 11% in rev-vdW-DF2, 34% in vdW-DF2 and 55% in RPBE (4 cases). None of those adsorbates had Mo. Against the RPA on its own structures, on Cu, Ru, Mo and TiN, r²SCAN+rVV10 bound molecules more strongly by 0.42 eV on average (44%, in 38 cases), and atoms and radicals by 0.45 eV (12%, in 17). rev-vdW-DF2 did so by 21% and 13%. In 70 random cases, two searches that were at least as thorough as this one differed by over 0.05 eV in five (by up to 1.2 eV, or about 50%), and in a sixth only one of them found a minimum with the molecule whole. So a lower structure is missed in a few per cent or more. In 25 cases, 1.3 to 2 times the area moved the energy by 0.02 eV on average (1%), and 0.19 at most. On ten metallic faces two more held layers moved CO's and O's energies by 0.06 eV on average (2%), and by 0.13 at most.", "notes": ["A ligand has slipped or loosened, so that 8 of the molecule's 12 Mo–C bonds are still near a normal length."], "doubts": ["Some of these results are doubtful; see the notes after them."], "adsorption_energy_eV": {"r²SCAN+rVV10": -3.73, "rev-vdW-DF2": -3.31, "vdW-DF2": null}, "why_null": {"vdW-DF2": "It didn't keep this form in that functional. It is split into C6H6Mo (bonded to the surface's Ru) and C6H6 (with no bond to the surface). Within the adsorbate 6 Mo–C bonds opened."}, "agreement": "The 2 functionals agree on the sign. They span 0.42 eV, or 11% of r²SCAN+rVV10's value.", "lower_product_from_another_start": {"about": "So in r²SCAN+rVV10 the whole adsorbate is at best metastable. The barrier to this wasn't calculated and may be high, and other products may lie lower.", "binding": "It is split into C12H10Mo (bonded to the surface's Ru) and 2 × H (bonded to the surface's Ru). Within the adsorbate 2 Mo–C and 2 C–H bonds opened.", "energy_from_the_same_zero_eV": {"r²SCAN+rVV10": -3.95, "rev-vdW-DF2": -3.47, "vdW-DF2": -0.97}}, "in_r²SCAN+rVV10": {"geometry": {"about": "A bond here is a distance within 0.4 Å of the sum of two covalent radii, or 0.3 Å with H.", "binding": "Its Mo is bonded to 4 Ru of the surface; 5 of its C are each bonded to 1 Ru of the surface; 1 of its C is bonded to 2 Ru of the surface. Within the adsorbate 4 Mo–C bonds opened.", "bonds_to_the_surface": {"adsorbate Mo (which had bonds to 12 C) to surface Ru": {"ang": [2.41, 2.59, 2.99, 3.12], "bond_index_ICOBI": [0.99, 0.61, 0.22, 0.17]}, "adsorbate C (which had bonds to 2 C, 1 H and 1 Mo) to surface Ru": {"ang": [2.09, 2.17, 2.25, 2.35, 2.42, 2.49, 2.56], "bond_index_ICOBI": [0.47, 0.48, 0.35, 0.26, 0.21, 0.18, 0.15]}}, "height_of_its_lowest_C_over_the_outermost_Ru_ang": 1.91, "its_most_changed_bonds_free_and_adsorbed_ang": {"Mo–C": [[2.277, 4.67], [2.277, 4.453], [2.276, 3.787], [2.277, 3.329]], "C–C": [[1.417, 1.484], [1.417, 1.474], [1.417, 1.466], [1.417, 1.457]], "C–H": [[1.083, 1.108], [1.083, 1.107], [1.083, 1.101], [1.083, 1.093]]}, "largest_move_in_the_slab_but_for_H_ang": {"Ru": 0.16}, "shortest_distance_to_its_periodic_images_ang": 2.47}, "parts_of_the_energy_eV": {"straining_the_slab": 0.42, "straining_the_adsorbate": 6.01, "between_its_periodic_images_without_the_slab": -0.05, "joining_the_two_in_those_shapes": -10.11}, "rVV10's_term_within_the_whole_eV": -1.36, "bader_charges_e": {"net_on_the_adsorbate's_atoms": -0.2, "at_its_closest_bonds_before_and_after": {"adsorbate Mo (which had bonds to 12 C)": [1.01, 1.08], "adsorbate C (which had bonds to 2 C, 1 H and 1 Mo)": [-0.11, -0.12], "surface Ru": [-0.06, -0.14]}}, "dipole_of_the_free_adsorbate_debye": 0.0, "work_function_clean_and_covered_eV": [5.15, 3.32], "d_band_centre_of_the_clean_site_from_the_fermi_level_eV": {"Ru": -1.59}, "other_relaxed_structures": [{"binding": "Its Mo is bonded to 4 Ru of the surface; 3 of its C are each bonded to 2 Ru of the surface; 2 of its C are each bonded to 1 Ru of the surface; 4 of its H are each bonded to 1 Ru of the surface. Within the adsorbate 5 Mo–C bonds opened.", "closest_bonds": ["adsorbate Mo (which had bonds to 12 C) to surface Ru, 2.42 Å", "adsorbate Mo (which had bonds to 12 C) to surface Ru, 2.53 Å"], "energy_from_the_same_zero_eV": -3.22}, {"binding": "3 of its C are each bonded to 1 Ru of the surface.", "closest_bonds": ["adsorbate C (which had bonds to 2 C, 1 H and 1 Mo) to surface Ru, 2.24 Å", "adsorbate C (which had bonds to 2 C, 1 H and 1 Mo) to surface Ru, 2.25 Å"], "energy_from_the_same_zero_eV": -2.08}], "structure": {"about": "In Å, from the slab's nearest atom, with z along the outward normal.", "cell_ang": [[10.788, 0.0, 0.0], [-5.394, 9.343, 0.0], [0.0, 0.0, 27.0]], "adsorbate": ["Mo -4.65 1.27 2.11", "C -6.90 0.86 2.94", "C -6.78 2.23 2.55", "C -5.80 3.06 3.20", "C -4.96 2.49 4.15", "C -5.03 1.11 4.46", "C -6.02 0.30 3.86", "H -7.68 0.25 2.49", "H -7.60 2.73 1.99", "H -5.74 4.11 2.94", "H -4.19 3.10 4.61", "H -4.32 0.67 5.15", "H -6.09 -0.76 4.09", "C -1.46 2.23 2.25", "C -2.55 1.41 2.84", "C -2.62 0.02 2.40", "C -1.37 -0.63 1.94", "C -0.12 0.11 2.08", "C -0.20 1.56 2.04", "H -1.39 3.25 2.63", "H -2.60 1.55 3.93", "H -3.22 -0.67 3.00", "H -1.32 -1.71 2.17", "H 0.72 -0.37 2.57", "H 0.72 2.12 2.26"], "nearest_atoms_of_the_slab": ["Ru 0.00 0.00 0.00", "Ru -6.76 2.33 0.07", "Ru -1.38 2.37 0.09", "Ru -1.40 -2.34 0.04", "Ru -2.78 -0.03 0.16", "Ru 1.32 2.37 0.01", "Ru -4.08 2.48 0.10", "Ru -8.12 -0.03 -0.01", "Ru -5.49 -0.04 0.04", "Ru -8.14 4.72 0.01", "Ru -5.41 4.71 0.01", "Ru -2.74 4.70 0.01", "Ru -0.03 4.71 0.01", "Ru 1.35 -2.34 0.00", "Ru -4.11 -2.37 0.01", "Ru -6.77 -2.31 0.01"]}}, "as_the_other_functionals_relaxed_it": {"rev-vdW-DF2": {"lattice_longer_by_percent": 0.5, "binding": "Its Mo is bonded to 4 Ru of the surface; 5 of its C are each bonded to 1 Ru of the surface; 1 of its C is bonded to 3 Ru of the surface. Within the adsorbate 4 Mo–C bonds opened.", "bond_from_its_Mo_to_Ru_ang": 2.43}}, "orbital_levels_from_the_vacuum_eV": {"about": "An empty level within 1.2 eV of the vacuum is left out.", "r²SCAN+rVV10": {"free_adsorbate": {"highest_filled": -3.15, "lowest_empty": -1.27}}}, "notes_on_the_results": {"doubts": ["It counts as whole, but has 4 Mo–C bonds stretched by over 18%, and so has gone part of the way to a reaction."]}, "runs_below": "They are those on the slab with its adsorbate, and any that ran out of memory. The references' had like inputs, and are left out with their warnings. The first steps were stopped after six on purpose, which the DFT code can call a failure.", "run_times": ["relaxations with a learned potential, and not DFT (89 atoms): 26 s on one shared H100.", "search for poses with the learned potential PET-MAD-S 1.6.0 and D3, 2 runs (89 atoms): 1,413 to 1,660 s each on 16 vCPUs (AMD EPYC).", "r²SCAN+rVV10 first steps from several poses in the DFT code, 5 runs (89 atoms): 391 to 2,322 s each on 8 vCPUs (AMD EPYC, Intel Xeon).", "r²SCAN+rVV10 relaxation, 5 runs (89 atoms): 262 to 1,249 s each on 8 vCPUs (AMD EPYC).", "r²SCAN+rVV10 single point (89 atoms): 3,815 s on 16 vCPUs (Intel Xeon).", "r²SCAN+rVV10 single point, 3 runs (89 atoms): 398 to 687 s each on 8 vCPUs (AMD EPYC, Intel Xeon).", "rev-vdW-DF2 relaxation, 2 runs (89 atoms): 204 to 1,040 s each on 8 vCPUs (AMD EPYC).", "rev-vdW-DF2 single point, 2 runs (89 atoms): 77 to 149 s each on 8 vCPUs (AMD EPYC).", "vdW-DF2 relaxation, 2 runs (89 atoms): 630 to 1,099 s each on 8 vCPUs (AMD EPYC).", "vdW-DF2 single point, 2 runs (89 atoms): 167 to 189 s each on 8 vCPUs (AMD EPYC, Intel Xeon)."]}